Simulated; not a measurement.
{"formula": "Sr2Ni3PtSn4", "space_group": "P-4m2", "property": "Mössbauer parameters", "of": {"nucleus": "119Sn"}, "method": {"name": "r²SCAN", "program": "dft", "known_error": "In our tests its isomer shifts missed 27 measured ones by 0.12 mm/s on average, and its splittings were typically a quarter off, and too large for tin(II)."}, "notes": ["The parameters are for atoms at rest. Velocities are for the γ ray of 23.87 keV. The splitting has the sign of eQVzz, for the excited level's tabulated quadrupole moment Q of −132 mb (Stone, IAEA, INDC(NDS)-0833, 2021). A site's number counts its element's sites in the structure's order.", "The isomer shift is against CaSnO₃ or SnO₂, from the density at the nucleus by a straight line that is fitted to the measured shifts of 27 sites. How well it ranks similar crystals hasn't been tested.", "Spin–orbit coupling is left out, which can move the gradients at and beside Pt and Sn. In our tests it moved some heavy elements' by next to nothing, and Bi's in Bi₂Se₃ by over half."], "values": {"sites": {"Sn1": {"isomer_shift_mm_per_s": 1.79, "quadrupole_splitting_mm_per_s": 1.03, "Vzz_1e21_V_per_m2": -12.4, "asymmetry": 0, "Vzz_axis": "along c"}, "Sn2": {"isomer_shift_mm_per_s": 1.79, "quadrupole_splitting_mm_per_s": 1.04, "Vzz_1e21_V_per_m2": -12.5, "asymmetry": 0, "Vzz_axis": "along c"}, "Sn3": {"isomer_shift_mm_per_s": 1.76, "quadrupole_splitting_mm_per_s": 0.14, "Vzz_1e21_V_per_m2": -1.56, "asymmetry": 0.6, "Vzz_axis": "along c (towards a neighbouring Ni)"}}, "mean_isomer_shift_mm_per_s": 1.78}, "structure": {"cell": {"a": 4.516, "c": 10.445}, "sites": [["Sr", "2g", 0, 0.5, 0.2455], ["Ni", "1a", 0, 0, 0], ["Ni", "2g", 0, 0.5, 0.6235], ["Pt", "1b", 0.5, 0.5, 0], ["Sn", "1c", 0.5, 0.5, 0.5], ["Sn", "1d", 0, 0, 0.5], ["Sn", "2g", 0, 0.5, 0.8701]], "relaxed_in": "r²SCAN", "starting_structure": "a calculated one from the Alexandria database"}, "ground_state": {"method": "r²SCAN", "program": "dft", "energy_above_hull_meV_per_atom": 42, "magnetic_order": "none"}, "notes_on_the_results": {"notes": ["At Sn3, a coarser mesh of k-points changes the quadrupole splitting by 0.01 mm/s.", "By Löwdin's projections, Sn1's valence shell holds 1.39 s and 2.87 p electrons, of which the p orbital along the axis of Vzz holds 1.10 electrons, and the two across it 0.89 each on average; Sn2's valence shell holds 1.38 s and 2.87 p electrons, of which the p orbital along the axis of Vzz holds 1.10 electrons, and the two across it 0.89 each on average; Sn3's valence shell holds 1.38 s and 2.94 p electrons, of which the p orbital along the axis of Vzz holds 0.98 electrons, and the two across it 0.98 each on average. These counts move charge from anions to cations, so they compare only between sites with like neighbours, and to about 0.03 electron. In our tests such counts followed large changes of a gradient, but not always those of about 10%. In a few test crystals an s electron was worth about +3.6 mm/s of shift, and a p electron −0.4."]}, "run_times": {"this_property": ["r²SCAN single point with electric field gradients (10 atoms, 1,960 k-points): 41 s on 16 vCPUs (AMD EPYC).", "r²SCAN single point with electric field gradients (10 atoms, 864 k-points): 64 s on 4 vCPUs (AMD EPYC).", "r²SCAN single point (10 atoms, 432 k-points): 54 s on 4 vCPUs (AMD EPYC).", "Together these used 19 vCPU-minutes."]}}